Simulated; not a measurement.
{"material": "Hf on 4H-SiC(0001)", "family": "contacts to silicon carbide", "design": {"semiconductor": "4H-SiC", "face": "(0001)", "contact": "Hf"}, "name": "Hf on 4H-SiC(0001)", "semiconductor": "4H-SiC", "semiconductor_face": "(0001)", "contact": "Hf", "contact_structure": "hcp", "contact_space_group": "P6_3/mmc", "spin": "none, so any magnetic order is left out", "terminating_element": null, "segregated_element": null, "method": "Periodic cells of alternating semiconductor and contact, each with two interfaces and its own orientation of the contact, which takes the strain. The learned potential PET-MAD chose each cell's endings and arrangement. Our DFT code then relaxed all but the semiconductor's middle in r²SCAN (PAW, 480 eV). A barrier joins r²SCAN's Fermi level to the bulk's HSE06 band edges through the electrostatic potential in that middle, with spin–orbit coupling in the valence edge. It is the named face's, and the interface energy is the mean of that face's and the opposite one's. The interface energy is against the bulk semiconductor and the strained contact, whose strain energy is the learned potential's, at the chemical potentials given, and against the pure element for any added atoms. A relaxation has settled once its forces are under 0.12 eV/Å and the next step promises under 0.03 eV, or once they are under 0.35 eV/Å and two steps have gained under 0.03 eV.", "check_against_measurements": {"summary": "This method failed its comparison with measurements on such contacts. Against 8 published barriers of cleanly laid or reacted contacts on bare 6H-SiC, it was 0.39 eV off (root mean square), and 0.18 eV too high on average. Seven more, on oxygen-covered 3C-SiC, were 0.71 eV too low. Over all 15, the difference between two contacts was 0.51 eV off, which is worse than the 0.41 eV of predicting none, and had the right sign in only 12 of 23 pairs that differ by 0.2 eV or more. Most compounds, and interface energies, are unchecked. The calculated gaps are 0.11 to 0.14 eV under the measured ones in Hara's thesis (Kyoto University). So these values are this method's, and aren't known to be a real contact's.", "properties": {}}, "notes": ["on this polar face the barrier is rough, as the potential's slope in the semiconductor's middle is followed in a straight line to the face", "every interface is clean and at 0 K; the search lets the outer 3 to 4 Å of each crystal mix, which for a reactive metal can take up most or all of the contact, as that may be only 11 Å thick", "the search is short and can miss the lowest arrangement, and the barriers have no image lowering or band bending", "the k-mesh is shifted to leave out the zone's centre, so states at a band's very edge aren't sampled; a negative barrier means that the Fermi level lies in the band, and its size is rough", "VASP supplied the band edges' small steps from the k-mesh to the true extrema, and the spin–orbit shift", "the search could add or remove outer atoms, so the element that meets the contact needn't be the one that usually ends this face"], "caution": "Some of these results are doubtful; see the notes after them.", "electron_barrier_eV": 1.06, "hole_barrier_eV": 2.08, "hse06_band_gap_eV": 3.14, "interface_energy_J_per_m2": -0.16, "values_are": "means over the cells", "cells_without_a_result": 0, "barrier_standard_error_eV": 0.16, "barrier_standard_error_is": "from the 0.27 eV by which such a contact's cells usually scatter", "chemical_potentials_against_the_elements_eV": {"Si": -0.36, "C": -0.36, "Hf": 0.0}, "cells": [{"contact_face": "(10-10)", "contact_strains_percent": [5.6, -3.8], "area_angstrom2": 32.8, "formula": "C37Hf20Si36", "electron_barrier_eV": 1.12, "hole_barrier_eV": 2.02, "interface_energy_J_per_m2": -0.26, "rough_electron_barrier_at_the_opposite_face_eV": 0.67, "k_mesh": [6, 6, 1], "largest_force_eV_per_angstrom": 0.099, "relaxation_settled": true, "thickest_mixed_layer_angstrom": 1.4, "contact_atoms": 20, "contact_atoms_over_3.6_angstrom_from_the_semiconductors": 9, "structure_from_the_learned_potential": {"lattice_angstrom": [[6.152, 0.0, 0.0], [-3.076, 5.327, 0.0], [1.551, -0.893, 35.17]], "species": ["Hf", "Hf", "C", "Hf", "Hf", "Hf", "Hf", "C", "C", "C", "C", "Si", "Si", "Si", "Si", "C", "C", "C", "C", "Si", "Si", "Si", "Si", "C", "C", "C", "C", "Si", "Si", "Si", "Si", "C", "C", "C", "C", "Si", "Si", "Si", "Si", "C", "C", "C", "C", "Si", "Si", "Si", "Si", "C", "C", "C", "C", "Si", "Si", "Si", "Si", "C", "C", "C", "C", "Si", "Si", "Si", "Si", "C", "C", "C", "C", "Si", "Si", "Si", "Si", "C", "C", "C", "C", "Si", "Si", "Si", "Si", "Hf", "Hf", "Hf", "Hf", "Hf", "Hf", "Hf", "Hf", "Hf", "Hf", "Hf", "Hf", "Hf", "Hf"], "cartesian_positions_angstrom": [[3.064, 5.324, -14.793], [4.599, 2.664, -14.796], [-1.547, 4.435, -13.44], [-0.004, 3.551, -12.116], [1.541, 0.881, -12.113], [4.615, 0.884, -12.141], [3.079, 3.548, -12.108], [-0.004, 5.324, -10.406], [-1.539, 2.665, -10.406], [0.001, -0.003, -10.407], [1.536, 2.662, -10.373], [1.536, 4.441, -9.748], [3.077, 1.772, -9.748], [-0.004, 1.773, -9.749], [-1.539, 4.438, -9.745], [3.078, 1.772, -7.873], [1.537, 4.44, -7.873], [-0.003, 1.772, -7.873], [-1.539, 4.437, -7.872], [4.614, 0.886, -7.23], [3.075, 3.549, -7.234], [1.538, 0.886, -7.234], [0.0, 3.548, -7.234], [0.001, 3.551, -5.354], [1.538, 0.888, -5.354], [3.076, 3.551, -5.354], [4.614, 0.887, -5.351], [1.538, 4.438, -4.718], [3.076, 1.775, -4.718], [-1.538, 4.439, -4.719], [-0.0, 1.775, -4.719], [1.538, 4.44, -2.836], [3.076, 1.776, -2.836], [-1.538, 4.44, -2.836], [0.0, 1.776, -2.836], [0.0, 0.0, -2.205], [-1.538, 2.664, -2.205], [3.076, 0.0, -2.205], [1.538, 2.664, -2.205], [0.0, 0.0, -0.312], [-1.538, 2.664, -0.312], [3.076, 0.0, -0.312], [1.538, 2.664, -0.312], [1.538, 4.44, 0.312], [3.076, 1.776, 0.312], [-1.538, 4.44, 0.312], [0.0, 1.776, 0.312], [1.538, 4.44, 2.199], [3.076, 1.776, 2.199], [-1.538, 4.44, 2.199], [0.0, 1.776, 2.199], [0.0, 3.552, 2.83], [1.538, 0.888, 2.83], [3.076, 3.552, 2.83], [4.614, 0.888, 2.83], [0.001, 3.553, 4.731], [1.539, 0.89, 4.731], [3.076, 3.554, 4.731], [4.615, 0.89, 4.731], [1.538, 4.441, 5.346], [3.077, 1.777, 5.346], [-1.537, 4.441, 5.346], [0.001, 1.778, 5.346], [0.001, 1.778, 7.246], [-1.537, 4.442, 7.246], [1.54, 4.442, 7.246], [3.077, 1.779, 7.246], [-3.075, 5.33, 7.866], [-1.537, 2.666, 7.865], [1.539, 2.667, 7.866], [0.001, 5.33, 7.865], [-3.078, 5.329, 9.775], [-1.54, 2.666, 9.774], [-0.002, 5.33, 9.774], [1.536, 2.666, 9.774], [3.075, 1.778, 10.377], [1.537, 4.441, 10.376], [-1.538, 4.441, 10.376], [-0.001, 1.778, 10.376], [3.081, -0.001, 12.531], [1.542, 2.664, 12.531], [3.081, 5.327, 12.527], [4.619, 2.663, 12.532], [0.002, 3.549, 15.137], [1.541, 0.886, 15.129], [3.079, 3.549, 15.13], [4.615, 0.886, 15.13], [1.538, 2.657, 17.762], [-0.003, 5.324, 17.765], [3.074, 5.321, 17.729], [4.609, 2.656, 17.768], [1.535, 4.432, 20.367], [3.072, 1.771, 20.378]]}, "structure_relaxed_in_r2scan": {"lattice_angstrom": [[6.152, 0.0, 0.0], [-3.076, 5.327, 0.0], [1.542, -0.89, 35.21]], "species": ["Hf", "Hf", "C", "Hf", "Hf", "Hf", "Hf", "C", "C", "C", "C", "Si", "Si", "Si", "Si", "C", "C", "C", "C", "Si", "Si", "Si", "Si", "C", "C", "C", "C", "Si", "Si", "Si", "Si", "C", "C", "C", "C", "Si", "Si", "Si", "Si", "C", "C", "C", "C", "Si", "Si", "Si", "Si", "C", "C", "C", "C", "Si", "Si", "Si", "Si", "C", "C", "C", "C", "Si", "Si", "Si", "Si", "C", "C", "C", "C", "Si", "Si", "Si", "Si", "C", "C", "C", "C", "Si", "Si", "Si", "Si", "Hf", "Hf", "Hf", "Hf", "Hf", "Hf", "Hf", "Hf", "Hf", "Hf", "Hf", "Hf", "Hf", "Hf"], "cartesian_positions_angstrom": [[3.072, 5.328, -14.807], [4.619, 2.644, -14.794], [-1.534, 4.437, -13.473], [0.009, 3.546, -12.138], [1.537, 0.899, -12.146], [4.614, 0.888, -12.09], [3.065, 3.546, -12.146], [-0.011, 5.321, -10.398], [-1.538, 2.675, -10.397], [0.01, -0.006, -10.398], [1.538, 2.663, -10.394], [1.538, 4.436, -9.766], [3.073, 1.777, -9.765], [0.003, 1.776, -9.766], [-1.538, 4.439, -9.746], [3.077, 1.775, -7.874], [1.537, 4.441, -7.875], [-0.002, 1.775, -7.875], [-1.539, 4.44, -7.863], [4.613, 0.888, -7.243], [3.074, 3.551, -7.242], [1.538, 0.889, -7.242], [0.0, 3.551, -7.242], [0.001, 3.551, -5.349], [1.538, 0.889, -5.348], [3.075, 3.551, -5.348], [4.614, 0.888, -5.35], [1.538, 4.44, -4.723], [3.076, 1.775, -4.723], [-1.538, 4.439, -4.724], [-0.0, 1.775, -4.723], [1.538, 4.44, -2.836], [3.076, 1.776, -2.836], [-1.538, 4.44, -2.836], [0.0, 1.776, -2.836], [0.0, 0.0, -2.205], [-1.538, 2.664, -2.205], [3.076, 0.0, -2.205], [1.538, 2.664, -2.205], [0.0, 0.0, -0.312], [-1.538, 2.664, -0.312], [3.076, 0.0, -0.312], [1.538, 2.664, -0.312], [1.538, 4.44, 0.312], [3.076, 1.776, 0.312], [-1.538, 4.44, 0.312], [0.0, 1.776, 0.312], [1.538, 4.44, 2.199], [3.076, 1.776, 2.199], [-1.538, 4.44, 2.199], [0.0, 1.776, 2.199], [0.0, 3.552, 2.83], [1.538, 0.888, 2.83], [3.076, 3.552, 2.83], [4.614, 0.888, 2.83], [0.0, 3.552, 4.722], [1.538, 0.888, 4.722], [3.076, 3.552, 4.722], [4.614, 0.888, 4.722], [1.538, 4.44, 5.349], [3.076, 1.776, 5.349], [-1.538, 4.44, 5.349], [0.0, 1.776, 5.349], [0.0, 1.776, 7.236], [-1.537, 4.439, 7.236], [1.538, 4.439, 7.236], [3.076, 1.776, 7.236], [-3.075, 5.327, 7.869], [-1.538, 2.664, 7.87], [1.538, 2.664, 7.869], [0.0, 5.327, 7.87], [-3.075, 5.326, 9.759], [-1.537, 2.662, 9.759], [0.001, 5.326, 9.759], [1.539, 2.663, 9.758], [3.076, 1.775, 10.403], [1.54, 4.438, 10.403], [-1.536, 4.438, 10.403], [0.002, 1.775, 10.403], [3.076, 0.001, 12.572], [1.536, 2.664, 12.578], [3.077, 5.326, 12.573], [4.612, 2.663, 12.572], [-0.015, 3.56, 15.155], [1.529, 0.895, 15.146], [3.064, 3.555, 15.146], [4.601, 0.895, 15.141], [1.529, 2.669, 17.81], [0.001, 5.315, 17.8], [3.075, 5.328, 17.816], [4.625, 2.669, 17.8], [1.561, 4.441, 20.416], [3.089, 1.766, 20.318]]}}, {"contact_face": "(0001)", "contact_strains_percent": [-3.8, -3.8], "area_angstrom2": 57.4, "formula": "C59Hf42Si56", "electron_barrier_eV": 0.98, "hole_barrier_eV": 2.16, "interface_energy_J_per_m2": -0.11, "rough_electron_barrier_at_the_opposite_face_eV": 0.57, "k_mesh": [4, 4, 1], "largest_force_eV_per_angstrom": 0.057, "relaxation_settled": true, "thickest_mixed_layer_angstrom": 1.5, "contact_atoms": 42, "contact_atoms_over_3.6_angstrom_from_the_semiconductors": 20, "structure_from_the_learned_potential": {"lattice_angstrom": [[-1.538, 7.991, 0.0], [-6.152, -5.327, 0.0], [0.313, 0.056, 35.375]], "species": ["Hf", "Hf", "Hf", "Hf", "Hf", "Hf", "Hf", "C", "Hf", "Hf", "Hf", "Hf", "Hf", "Hf", "Hf", "C", "C", "C", "C", "C", "C", "C", "Si", "Si", "Si", "Si", "Si", "Si", "Si", "C", "C", "C", "C", "C", "C", "C", "Si", "Si", "Si", "Si", "Si", "Si", "Si", "C", "C", "C", "C", "C", "C", "C", "Si", "Si", "Si", "Si", "Si", "Si", "Si", "C", "C", "C", "C", "C", "C", "C", "Si", "Si", "Si", "Si", "Si", "Si", "Si", "C", "C", "C", "C", "C", "C", "C", "Si", "Si", "Si", "Si", "Si", "Si", "Si", "C", "C", "C", "C", "C", "C", "C", "Si", "Si", "Si", "Si", "Si", "Si", "Si", "C", "C", "C", "C", "C", "C", "C", "Si", "Si", "Si", "Si", "Si", "Si", "Si", "C", "C", "C", "C", "C", "C", "C", "Si", "Si", "Si", "Si", "Si", "Si", "Si", "Hf", "Hf", "Hf", "Hf", "Hf", "Hf", "Hf", "C", "C", "Hf", "Hf", "Hf", "Hf", "Hf", "Hf", "Hf", "Hf", "Hf", "Hf", "Hf", "Hf", "Hf", "Hf", "Hf", "Hf", "Hf", "Hf", "Hf", "Hf", "Hf"], "cartesian_positions_angstrom": [[-2.339, 0.718, -14.864], [-7.427, 1.666, -14.858], [-4.055, 5.596, -14.857], [-1.693, 3.775, -14.816], [-5.1, -0.424, -14.811], [-5.492, -3.363, -14.812], [-4.606, 2.657, -14.739], [-1.538, -0.888, -13.476], [-6.152, -1.78, -12.2], [-3.106, 3.499, -12.151], [-6.09, 3.547, -12.152], [-4.644, 0.938, -12.148], [-1.599, 6.121, -12.095], [-3.125, -1.681, -12.096], [-1.43, 0.88, -12.095], [-3.085, 5.332, -10.399], [-1.54, 7.981, -10.4], [-3.068, 0.002, -10.4], [-4.615, -2.662, -10.398], [-6.156, -0.003, -10.398], [-1.536, 2.662, -10.398], [-4.615, 2.663, -10.388], [-6.144, -3.549, -9.754], [-1.54, 4.429, -9.752], [-4.622, -0.885, -9.753], [-6.156, 1.773, -9.748], [-4.614, 4.442, -9.748], [-3.073, 1.772, -9.748], [-1.538, -0.89, -9.726], [-6.152, -3.556, -7.877], [-4.612, -0.89, -7.876], [-1.539, 4.439, -7.876], [-6.153, 1.773, -7.874], [-3.076, 1.773, -7.874], [-4.614, 4.438, -7.873], [-1.537, -0.89, -7.862], [-6.152, -1.779, -7.237], [-4.614, 0.885, -7.235], [-6.152, 3.549, -7.234], [-3.075, 3.549, -7.234], [-3.078, -1.779, -7.232], [-1.536, 6.211, -7.23], [-1.538, 0.888, -7.231], [-1.537, 0.888, -5.352], [-3.077, 3.551, -5.354], [-6.152, -1.776, -5.356], [-1.538, 6.214, -5.35], [-3.076, -1.776, -5.353], [-4.612, 0.887, -5.354], [-6.151, 3.55, -5.353], [-6.15, -3.551, -4.72], [-1.538, 4.438, -4.72], [-4.614, -0.889, -4.72], [-6.151, 1.774, -4.72], [-1.538, -0.888, -4.719], [-3.076, 1.775, -4.719], [-4.615, 4.439, -4.72], [-6.152, -3.552, -2.836], [-1.538, 4.44, -2.836], [-4.614, -0.888, -2.836], [-6.152, 1.776, -2.836], [-1.538, -0.888, -2.836], [-3.076, 1.776, -2.836], [-4.614, 4.44, -2.836], [-4.614, -2.664, -2.205], [-6.152, 0.0, -2.205], [-3.076, 0.0, -2.205], [-4.614, 2.664, -2.205], [0.0, 0.0, -2.205], [-1.538, 2.664, -2.205], [-3.076, 5.327, -2.205], [-4.614, -2.664, -0.312], [-6.152, 0.0, -0.312], [-3.076, 0.0, -0.312], [-4.614, 2.664, -0.312], [0.0, 0.0, -0.312], [-1.538, 2.664, -0.312], [-3.076, 5.327, -0.312], [-6.152, -3.552, 0.312], [-1.538, 4.44, 0.312], [-4.614, -0.888, 0.312], [-6.152, 1.776, 0.312], [-1.538, -0.888, 0.312], [-3.076, 1.776, 0.312], [-4.614, 4.44, 0.312], [-6.152, -3.552, 2.199], [-1.538, 4.44, 2.199], [-4.614, -0.888, 2.199], [-6.152, 1.776, 2.199], [-1.538, -0.888, 2.199], [-3.076, 1.776, 2.199], [-4.614, 4.44, 2.199], [-1.538, 0.888, 2.83], [-3.076, 3.552, 2.83], [-6.152, -1.776, 2.83], [-1.538, 6.215, 2.83], [-3.076, -1.776, 2.83], [-4.614, 0.888, 2.83], [-6.152, 3.552, 2.83], [-1.537, 0.892, 4.738], [-3.075, 3.553, 4.74], [-6.151, -1.775, 4.738], [-1.539, 6.217, 4.734], [-3.074, -1.774, 4.736], [-4.616, 0.888, 4.735], [-6.15, 3.555, 4.735], [-6.149, -3.551, 5.347], [-1.536, 4.442, 5.348], [-4.612, -0.887, 5.343], [-6.154, 1.779, 5.338], [-1.537, -0.884, 5.342], [-3.079, 1.774, 5.346], [-4.613, 4.443, 5.346], [-6.161, 1.785, 7.231], [-1.537, -0.885, 7.242], [-4.614, -0.89, 7.242], [-6.146, -3.554, 7.249], [-3.084, 1.766, 7.246], [-1.538, 4.437, 7.248], [-4.612, 4.45, 7.248], [-1.54, 2.65, 7.82], [-4.624, 2.668, 7.825], [-6.144, 0.013, 7.828], [-3.072, 5.338, 7.837], [-3.077, -0.016, 7.838], [-4.612, -2.658, 7.845], [-1.542, 7.988, 7.843], [-1.49, 4.4, 9.928], [-3.13, 1.73, 9.949], [-4.549, 4.446, 9.985], [-6.159, -3.526, 9.969], [-4.648, -0.854, 10.026], [-6.167, 1.817, 10.063], [-1.53, -0.863, 10.048], [-4.51, 2.737, 11.439], [-6.298, -0.004, 11.416], [-2.025, 5.597, 12.7], [-5.898, -1.788, 12.701], [-2.56, 2.574, 12.751], [-0.234, 0.536, 12.761], [-2.952, -0.659, 12.785], [-5.231, 1.222, 12.877], [-5.06, 4.332, 12.903], [-7.138, 1.587, 15.349], [-4.291, 2.71, 15.454], [-5.208, -3.382, 15.384], [-1.438, 3.873, 15.328], [-3.828, 5.746, 15.36], [-4.731, -0.389, 15.4], [-1.916, 0.823, 15.317], [-0.147, 0.571, 17.973], [-4.968, 4.355, 17.977], [-5.84, -1.732, 17.918], [-2.064, 5.506, 17.968], [-2.984, -0.614, 17.975], [-5.378, 1.314, 17.978], [-2.539, 2.476, 17.964]]}, "structure_relaxed_in_r2scan": {"lattice_angstrom": [[-1.538, 7.991, 0.0], [-6.152, -5.327, 0.0], [0.329, 0.059, 35.401]], "species": ["Hf", "Hf", "Hf", "Hf", "Hf", "Hf", "Hf", "C", "Hf", "Hf", "Hf", "Hf", "Hf", "Hf", "Hf", "C", "C", "C", "C", "C", "C", "C", "Si", "Si", "Si", "Si", "Si", "Si", "Si", "C", "C", "C", "C", "C", "C", "C", "Si", "Si", "Si", "Si", "Si", "Si", "Si", "C", "C", "C", "C", "C", "C", "C", "Si", "Si", "Si", "Si", "Si", "Si", "Si", "C", "C", "C", "C", "C", "C", "C", "Si", "Si", "Si", "Si", "Si", "Si", "Si", "C", "C", "C", "C", "C", "C", "C", "Si", "Si", "Si", "Si", "Si", "Si", "Si", "C", "C", "C", "C", "C", "C", "C", "Si", "Si", "Si", "Si", "Si", "Si", "Si", "C", "C", "C", "C", "C", "C", "C", "Si", "Si", "Si", "Si", "Si", "Si", "Si", "C", "C", "C", "C", "C", "C", "C", "Si", "Si", "Si", "Si", "Si", "Si", "Si", "Hf", "Hf", "Hf", "Hf", "Hf", "Hf", "Hf", "C", "C", "Hf", "Hf", "Hf", "Hf", "Hf", "Hf", "Hf", "Hf", "Hf", "Hf", "Hf", "Hf", "Hf", "Hf", "Hf", "Hf", "Hf", "Hf", "Hf", "Hf", "Hf"], "cartesian_positions_angstrom": [[-2.373, 0.717, -14.847], [-7.468, 1.635, -14.891], [-4.093, 5.599, -14.874], [-1.704, 3.8, -14.803], [-5.104, -0.454, -14.811], [-5.556, -3.39, -14.816], [-4.656, 2.652, -14.713], [-1.541, -0.884, -13.481], [-6.152, -1.776, -12.177], [-3.111, 3.499, -12.115], [-6.086, 3.549, -12.109], [-4.644, 0.941, -12.114], [-1.567, 6.147, -12.11], [-3.112, -1.699, -12.099], [-1.446, 0.894, -12.092], [-3.07, 5.342, -10.406], [-1.545, 7.986, -10.401], [-3.059, -0.008, -10.404], [-4.615, -2.665, -10.4], [-6.144, -0.008, -10.402], [-1.53, 2.673, -10.397], [-4.608, 2.663, -10.381], [-6.148, -3.546, -9.76], [-1.531, 4.438, -9.76], [-4.614, -0.892, -9.761], [-6.153, 1.77, -9.767], [-4.611, 4.444, -9.766], [-3.067, 1.774, -9.766], [-1.533, -0.89, -9.736], [-6.148, -3.553, -7.873], [-4.611, -0.887, -7.874], [-1.537, 4.44, -7.874], [-6.152, 1.774, -7.878], [-3.071, 1.773, -7.877], [-4.61, 4.442, -7.877], [-1.536, -0.889, -7.861], [-6.15, -1.776, -7.242], [-4.611, 0.889, -7.244], [-6.148, 3.55, -7.245], [-3.074, 3.55, -7.244], [-3.075, -1.777, -7.239], [-1.534, 6.214, -7.238], [-1.535, 0.889, -7.238], [-1.537, 0.888, -5.348], [-3.075, 3.552, -5.351], [-6.15, -1.776, -5.35], [-1.536, 6.215, -5.348], [-3.076, -1.777, -5.349], [-4.612, 0.888, -5.351], [-6.15, 3.551, -5.351], [-6.15, -3.552, -4.722], [-1.537, 4.439, -4.722], [-4.612, -0.888, -4.722], [-6.15, 1.776, -4.722], [-1.537, -0.888, -4.722], [-3.075, 1.776, -4.722], [-4.613, 4.439, -4.722], [-6.152, -3.552, -2.836], [-1.538, 4.44, -2.836], [-4.614, -0.888, -2.836], [-6.152, 1.776, -2.836], [-1.538, -0.888, -2.836], [-3.076, 1.776, -2.836], [-4.614, 4.44, -2.836], [-4.614, -2.664, -2.205], [-6.152, 0.0, -2.205], [-3.076, 0.0, -2.205], [-4.614, 2.664, -2.205], [0.0, 0.0, -2.205], [-1.538, 2.664, -2.205], [-3.076, 5.327, -2.205], [-4.614, -2.664, -0.312], [-6.152, 0.0, -0.312], [-3.076, 0.0, -0.312], [-4.614, 2.664, -0.312], [0.0, 0.0, -0.312], [-1.538, 2.664, -0.312], [-3.076, 5.327, -0.312], [-6.152, -3.552, 0.312], [-1.538, 4.44, 0.312], [-4.614, -0.888, 0.312], [-6.152, 1.776, 0.312], [-1.538, -0.888, 0.312], [-3.076, 1.776, 0.312], [-4.614, 4.44, 0.312], [-6.152, -3.552, 2.199], [-1.538, 4.44, 2.199], [-4.614, -0.888, 2.199], [-6.152, 1.776, 2.199], [-1.538, -0.888, 2.199], [-3.076, 1.776, 2.199], [-4.614, 4.44, 2.199], [-1.538, 0.888, 2.83], [-3.076, 3.552, 2.83], [-6.152, -1.776, 2.83], [-1.538, 6.215, 2.83], [-3.076, -1.776, 2.83], [-4.614, 0.888, 2.83], [-6.152, 3.552, 2.83], [-1.536, 0.89, 4.728], [-3.074, 3.552, 4.731], [-6.151, -1.776, 4.729], [-1.537, 6.213, 4.721], [-3.076, -1.776, 4.723], [-4.615, 0.888, 4.721], [-6.149, 3.555, 4.722], [-6.146, -3.552, 5.352], [-1.535, 4.44, 5.356], [-4.612, -0.886, 5.344], [-6.153, 1.779, 5.337], [-1.536, -0.889, 5.338], [-3.08, 1.773, 5.348], [-4.612, 4.442, 5.352], [-6.158, 1.785, 7.206], [-1.532, -0.89, 7.212], [-4.61, -0.882, 7.224], [-6.14, -3.554, 7.242], [-3.087, 1.766, 7.233], [-1.531, 4.438, 7.246], [-4.611, 4.448, 7.235], [-1.542, 2.644, 7.831], [-4.632, 2.668, 7.856], [-6.136, 0.026, 7.857], [-3.071, 5.342, 7.86], [-3.066, -0.02, 7.851], [-4.605, -2.648, 7.865], [-1.543, 7.98, 7.868], [-1.48, 4.393, 9.91], [-3.11, 1.728, 9.928], [-4.548, 4.458, 9.974], [-6.175, -3.538, 9.953], [-4.646, -0.854, 10.012], [-6.177, 1.822, 10.088], [-1.537, -0.858, 10.05], [-4.49, 2.722, 11.421], [-6.3, 0.021, 11.409], [-1.994, 5.614, 12.687], [-5.906, -1.791, 12.677], [-2.574, 2.584, 12.819], [-0.256, 0.565, 12.805], [-2.921, -0.664, 12.833], [-5.184, 1.198, 12.868], [-5.095, 4.308, 12.898], [-7.169, 1.591, 15.34], [-4.32, 2.727, 15.482], [-5.234, -3.372, 15.37], [-1.44, 3.881, 15.336], [-3.826, 5.726, 15.311], [-4.735, -0.402, 15.396], [-1.94, 0.821, 15.331], [-0.154, 0.567, 18.0], [-4.977, 4.355, 18.024], [-5.853, -1.732, 17.962], [-2.083, 5.485, 17.985], [-2.984, -0.603, 18.0], [-5.392, 1.311, 17.999], [-2.553, 2.459, 18.024]]}}, {"contact_face": "(0001)", "contact_strains_percent": [-3.8, -3.8], "area_angstrom2": 24.6, "formula": "C24Hf18Si24", "electron_barrier_eV": 1.07, "hole_barrier_eV": 2.06, "interface_energy_J_per_m2": -0.12, "rough_electron_barrier_at_the_opposite_face_eV": 0.32, "k_mesh": [6, 6, 1], "largest_force_eV_per_angstrom": 0.065, "relaxation_settled": true, "thickest_mixed_layer_angstrom": 0.0, "contact_atoms": 18, "contact_atoms_over_3.6_angstrom_from_the_semiconductors": 12, "structure_from_the_learned_potential": {"lattice_angstrom": [[0.0, 5.327, 0.0], [-4.614, -2.664, 0.0], [0.01, -0.005, 35.023]], "species": ["Hf", "Hf", "Hf", "Hf", "Hf", "Hf", "C", "C", "C", "Si", "Si", "Si", "C", "C", "C", "Si", "Si", "Si", "C", "C", "C", "Si", "Si", "Si", "C", "C", "C", "Si", "Si", "Si", "C", "C", "C", "Si", "Si", "Si", "C", "C", "C", "Si", "Si", "Si", "C", "C", "C", "Si", "Si", "Si", "C", "C", "C", "Si", "Si", "Si", "Hf", "Hf", "Hf", "Hf", "Hf", "Hf", "Hf", "Hf", "Hf", "Hf", "Hf", "Hf"], "cartesian_positions_angstrom": [[-1.533, 4.434, -14.674], [-4.609, -0.893, -14.674], [-3.071, 1.77, -14.674], [-1.54, 0.886, -12.131], [-3.078, 3.55, -12.131], [-4.616, 0.886, -12.131], [-3.077, -0.001, -10.395], [-1.539, 2.663, -10.395], [-4.615, 2.663, -10.395], [-3.077, 1.774, -9.744], [-4.615, -0.89, -9.744], [-1.539, 4.438, -9.744], [-4.614, -0.891, -7.872], [-3.076, 1.773, -7.872], [-1.539, 4.437, -7.872], [-1.538, 0.885, -7.23], [-3.076, 3.549, -7.23], [-4.614, 0.885, -7.231], [-1.538, 0.887, -5.352], [-3.076, -1.777, -5.352], [-4.615, 0.887, -5.354], [-4.614, -0.888, -4.719], [-1.538, 4.439, -4.719], [-3.077, 1.774, -4.719], [-4.614, -0.888, -2.836], [-1.538, 4.44, -2.836], [-3.076, 1.776, -2.836], [-3.076, 0.0, -2.205], [0.0, 0.0, -2.205], [-1.538, 2.664, -2.205], [-3.076, 0.0, -0.312], [0.0, 0.0, -0.312], [-1.538, 2.664, -0.312], [-4.614, -0.888, 0.312], [-1.538, 4.44, 0.312], [-3.076, 1.776, 0.312], [-4.614, -0.888, 2.199], [-1.538, 4.44, 2.199], [-3.076, 1.776, 2.199], [-1.538, 0.888, 2.83], [-3.076, -1.776, 2.83], [-4.614, 0.888, 2.83], [-1.536, 0.89, 4.736], [-3.075, -1.775, 4.737], [-4.613, 0.89, 4.736], [-4.612, -0.886, 5.344], [-1.538, 4.441, 5.344], [-3.075, 1.776, 5.344], [-3.078, 1.778, 7.243], [-1.54, 4.441, 7.243], [-4.615, -0.886, 7.243], [-3.077, 0.001, 7.832], [-4.615, 2.665, 7.833], [-1.539, 2.665, 7.833], [-3.072, 1.779, 9.984], [-1.534, 4.443, 9.984], [-4.609, -0.885, 9.984], [-4.608, 0.886, 12.589], [-1.532, 0.886, 12.589], [-3.07, 3.55, 12.589], [-4.605, -0.891, 15.174], [-1.529, 4.436, 15.174], [-3.067, 1.773, 15.174], [-1.526, 0.884, 17.753], [-3.064, 3.548, 17.753], [-4.602, 0.884, 17.753]]}, "structure_relaxed_in_r2scan": {"lattice_angstrom": [[0.0, 5.327, 0.0], [-4.614, -2.664, 0.0], [0.017, -0.006, 35.03]], "species": ["Hf", "Hf", "Hf", "Hf", "Hf", "Hf", "C", "C", "C", "Si", "Si", "Si", "C", "C", "C", "Si", "Si", "Si", "C", "C", "C", "Si", "Si", "Si", "C", "C", "C", "Si", "Si", "Si", "C", "C", "C", "Si", "Si", "Si", "C", "C", "C", "Si", "Si", "Si", "C", "C", "C", "Si", "Si", "Si", "C", "C", "C", "Si", "Si", "Si", "Hf", "Hf", "Hf", "Hf", "Hf", "Hf", "Hf", "Hf", "Hf", "Hf", "Hf", "Hf"], "cartesian_positions_angstrom": [[-1.541, 4.438, -14.648], [-4.616, -0.889, -14.648], [-3.078, 1.774, -14.648], [-1.54, 0.886, -12.127], [-3.078, 3.55, -12.127], [-4.615, 0.886, -12.127], [-3.076, -0.002, -10.403], [-1.539, 2.662, -10.403], [-4.614, 2.662, -10.403], [-3.077, 1.774, -9.758], [-4.615, -0.89, -9.758], [-1.539, 4.438, -9.758], [-4.614, -0.888, -7.875], [-3.076, 1.775, -7.875], [-1.539, 4.439, -7.875], [-1.538, 0.887, -7.241], [-3.076, 3.551, -7.241], [-4.614, 0.888, -7.241], [-1.538, 0.886, -5.351], [-3.076, -1.777, -5.35], [-4.614, 0.886, -5.35], [-4.614, -0.889, -4.721], [-1.538, 4.438, -4.721], [-3.076, 1.775, -4.721], [-4.614, -0.888, -2.836], [-1.538, 4.44, -2.836], [-3.076, 1.776, -2.836], [-3.076, 0.0, -2.205], [0.0, 0.0, -2.205], [-1.538, 2.664, -2.205], [-3.076, 0.0, -0.312], [0.0, 0.0, -0.312], [-1.538, 2.664, -0.312], [-4.614, -0.888, 0.312], [-1.538, 4.44, 0.312], [-3.076, 1.776, 0.312], [-4.614, -0.888, 2.199], [-1.538, 4.44, 2.199], [-3.076, 1.776, 2.199], [-1.538, 0.888, 2.83], [-3.076, -1.776, 2.83], [-4.614, 0.888, 2.83], [-1.538, 0.889, 4.722], [-3.074, -1.775, 4.723], [-4.613, 0.888, 4.723], [-4.613, -0.888, 5.346], [-1.537, 4.44, 5.347], [-3.076, 1.776, 5.347], [-3.075, 1.776, 7.228], [-1.537, 4.439, 7.228], [-4.613, -0.888, 7.227], [-3.075, -0.0, 7.864], [-4.613, 2.663, 7.864], [-1.537, 2.663, 7.864], [-3.075, 1.776, 10.02], [-1.538, 4.44, 10.02], [-4.613, -0.888, 10.02], [-4.615, 0.889, 12.589], [-1.539, 0.889, 12.589], [-3.077, 3.553, 12.589], [-4.614, -0.886, 15.191], [-1.538, 4.441, 15.191], [-3.076, 1.778, 15.191], [-1.524, 0.882, 17.777], [-3.062, 3.545, 17.777], [-4.599, 0.882, 17.777]]}}], "notes_on_the_results": {"notes": ["the chemical potentials given are in the middle of the range that the two crystals allow; the search could add or remove atoms at those, as if from a reservoir, and the interface energy includes what that gained; had the two crystals been their only source, with pure elements left over, the same cells would give about −0.1 J/m², or less if those elements reacted in turn", "in 1 of its 3 cells the two crystals have mixed, so the interface isn't abrupt: the barrier there is that of the mixed layer found, and not of the contact's own crystal and face, and the interface energy includes the heat of that reaction, as far as this thin cell and short search let it go"]}, "run_times": ["structure search with the learned potential PET-MAD, 3 runs (66 to 157 atoms): 463 to 803 s each on 16 vCPUs (AMD EPYC).", "r²SCAN relaxation in our DFT code, 3 runs (66 to 157 atoms): 79 to 177 s each on 16 vCPUs (AMD EPYC).", "r²SCAN single point in our DFT code (93 atoms): 278 s on 16 vCPUs (AMD EPYC).", "r²SCAN single point in our DFT code, 2 runs (66 to 157 atoms): 71 to 192 s each on 16 vCPUs (Intel Xeon)."]}